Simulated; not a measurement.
{"material": "amorphous Si₀.₇Zr₀.₃O₂ on monolayer MoS₂", "family": "amorphous insulators on monolayer channels", "design": {"channel": "MoS2", "host": "Si", "guest": "Zr", "share": 0.3, "nitrogen": 0}, "what": "one cell of amorphous Si₀.₇Zr₀.₃O₂", "formula": "Zr11O74Si26", "method": "Quenched from the melt with the learned potential PET-MAD, which also gave the vibrations, and relaxed with its cell in r²SCAN (our DFT code). The gap with vibrations is from one snapshot, so its difference from the gap at rest is noisy. A gap is at Γ. It passes over one filled level for every 20 anions, and up to as many empty ones that are spread over fewer than ten atoms. The optical permittivity is from r²SCAN in VASP.", "check_against_measurements": {"summary": "This method failed its check, against 20 barriers for holes by photoemission on MoS₂ and WS₂ of one or more layers. A change of insulator was 1.31 eV off (root mean square), where 0.5 was allowed and predicting no change gives 1.28. The values were 1.0 eV off, and the worst, one each of TiO₂ and ZnO, 2.5 eV. Three changes of channel on silica were 0.95 eV off, against 0.57. Six conduction edges by internal photoemission were from 0.4 eV too low to 1.4 eV too high. These figures are from before hydrogen was tethered to the anions in the melt. The channel's gap, which the barrier for electrons subtracts, is unchecked, as are the density, the permittivity and the bonds.", "properties": {}}, "caveats": ["By our own rule, a cell is partly crystallised if its cations' strongest Bragg peak is over half a perfect crystal's. Glassy ones have 0.15 to 0.4 of it, and some lie between.", "The hybrid's gaps of these glasses can miss those of real films by about 2 eV either way. Silica's is 9.9 eV against a measured 8.9 (Afanas'ev and Stesmans, 2000)."], "quench_ps": 13.8, "partly_crystallised": false, "density_g_cm3": 2.778, "optical_permittivity_zz": 2.51, "gap_ev": {"r2scan": 4.976, "hse06": 6.13, "dielectric_dependent_pbe0": 8.403, "dielectric_dependent_pbe0_with_vibrations": 7.965}, "cations": {"Si": {"anions_around": 4.0, "median_bond_angstrom": 1.62}, "Zr": {"anions_around": 5.636, "median_bond_angstrom": 2.06}}, "largest_force_left_ev_angstrom": 0.035, "structure_from_learned_potential": {"lattice_angstrom": [[12.035, 0.0, 0.0], [0.0, 12.035, 0.0], [0.0, 0.0, 12.035]], "sites_fractional": [["O", 0.3346, 0.5682, 0.4683], ["O", 0.8825, 0.7489, 0.7219], ["O", 0.8723, 0.8002, 0.9396], ["Si", 0.9969, 0.0993, 0.1252], ["O", 0.5192, 0.1867, 0.0559], ["Zr", 0.581, 0.9107, 0.8359], ["Si", 0.5952, 0.2962, 0.0625], ["O", 0.2598, 0.6647, 0.272], ["O", 0.4077, 0.7385, 0.6169], ["O", 0.2748, 0.1794, 0.1805], ["O", 0.5401, 0.2132, 0.6181], ["O", 0.2623, 0.2499, 0.9579], ["O", 0.285, 0.8872, 0.2203], ["O", 0.8289, 0.7637, 0.3249], ["O", 0.5719, 0.5721, 0.5085], ["Zr", 0.7843, 0.6052, 0.0122], ["Si", 0.9962, 0.0356, 0.7009], ["Zr", 0.2276, 0.0533, 0.5369], ["O", 0.0594, 0.3178, 0.314], ["Zr", 0.3322, 0.0469, 0.2637], ["O", 0.92, 0.6931, 0.1228], ["Si", 0.4012, 0.8378, 0.5324], ["Si", 0.9243, 0.816, 0.0642], ["Si", 0.9462, 0.8121, 0.8191], ["O", 0.2259, 0.4524, 0.3218], ["O", 0.2417, 0.1812, 0.6374], ["O", 0.4816, 0.0287, 0.1941], ["O", 0.4228, 0.5225, 0.2654], ["Si", 0.4951, 0.0522, 0.0619], ["O", 0.0782, 0.8132, 0.2914], ["O", 0.0351, 0.1425, 0.7823], ["O", 0.065, 0.3538, 0.8953], ["Si", 0.6055, 0.6389, 0.812], ["O", 0.0642, 0.0044, 0.191], ["O", 0.1803, 0.0121, 0.3713], ["O", 0.4089, 0.18, 0.7983], ["Zr", 0.4437, 0.5747, 0.6042], ["O", 0.8649, 0.9001, 0.1468], ["Si", 0.2121, 0.2381, 0.0788], ["O", 0.4936, 0.5852, 0.7677], ["O", 0.6746, 0.0889, 0.4847], ["Si", 0.5457, 0.4953, 0.2188], ["O", 0.6841, 0.6623, 0.7028], ["O", 0.0654, 0.7518, 0.8481], ["O", 0.7164, 0.2719, 0.1203], ["Zr", 0.0854, 0.6884, 0.1888], ["Si", 0.316, 0.5496, 0.3408], ["Si", 0.0711, 0.9491, 0.3161], ["Si", 0.6865, 0.287, 0.8357], ["O", 0.9678, 0.9401, 0.7946], ["O", 0.1435, 0.6408, 0.0265], ["O", 0.2519, 0.8271, 0.9532], ["Zr", 0.8372, 0.0569, 0.4615], ["O", 0.8905, 0.0541, 0.6217], ["Si", 0.3197, 0.9399, 0.9134], ["Si", 0.8148, 0.3605, 0.1428], ["O", 0.5206, 0.8874, 0.4932], ["O", 0.3698, 0.0146, 0.0161], ["O", 0.8518, 0.3581, 0.2717], ["O", 0.6811, 0.5652, 0.8985], ["O", 0.4648, 0.4085, 0.6213], ["O", 0.6726, 0.8172, 0.1803], ["O", 0.4573, 0.7624, 0.2378], ["O", 0.6628, 0.3774, 0.5146], ["Si", 0.7511, 0.7059, 0.4199], ["Si", 0.5863, 0.7308, 0.2379], ["O", 0.2319, 0.0198, 0.8493], ["O", 0.7717, 0.5723, 0.4358], ["O", 0.7069, 0.8805, 0.7241], ["O", 0.9251, 0.3435, 0.0616], ["O", 0.9214, 0.0847, 0.0155], ["Zr", 0.5273, 0.0482, 0.517], ["O", 0.97, 0.9727, 0.3966], ["Si", 0.1271, 0.4099, 0.2461], ["Zr", 0.2448, 0.1742, 0.8037], ["O", 0.53, 0.022, 0.6929], ["O", 0.5955, 0.6134, 0.1674], ["O", 0.9, 0.2075, 0.4289], ["O", 0.0996, 0.9994, 0.6233], ["O", 0.6234, 0.4583, 0.3205], ["O", 0.6591, 0.3596, 0.727], ["O", 0.9307, 0.1675, 0.2188], ["Zr", 0.0388, 0.4628, 0.0068], ["O", 0.7681, 0.7738, 0.5347], ["O", 0.4179, 0.8978, 0.8369], ["Si", 0.9351, 0.2617, 0.3149], ["O", 0.0607, 0.8289, 0.0549], ["Si", 0.5805, 0.346, 0.6177], ["O", 0.92, 0.5509, 0.943], ["O", 0.5845, 0.9888, 0.9844], ["O", 0.3335, 0.8061, 0.4184], ["O", 0.7722, 0.4843, 0.1156], ["O", 0.1699, 0.3653, 0.1228], ["Si", 0.1384, 0.761, 0.9598], ["Si", 0.5217, 0.1479, 0.7381], ["Zr", 0.9589, 0.2176, 0.9148], ["Si", 0.66, 0.4936, 0.4456], ["O", 0.5345, 0.3969, 0.1292], ["Si", 0.3351, 0.7849, 0.2872], ["O", 0.6237, 0.3422, 0.9402], ["O", 0.6271, 0.718, 0.3647], ["O", 0.3859, 0.0887, 0.417], ["O", 0.6296, 0.165, 0.8163], ["O", 0.3365, 0.9449, 0.586], ["O", 0.5948, 0.7544, 0.8818], ["Si", 0.7801, 0.8697, 0.251], ["O", 0.8171, 0.2683, 0.8568], ["O", 0.0912, 0.1766, 0.0603], ["Si", 0.7567, 0.7701, 0.6696], ["O", 0.7596, 0.9731, 0.3268], ["O", 0.0564, 0.5187, 0.2017]]}, "structure_after_r2scan": {"lattice_angstrom": [[12.111, -0.312, -0.083], [-0.312, 12.288, -0.14], [-0.083, -0.14, 11.73]], "sites_fractional": [["O", 0.345, 0.5783, 0.471], ["O", 0.8692, 0.745, 0.7243], ["O", 0.8737, 0.8006, 0.9434], ["Si", 0.9942, 0.1009, 0.1249], ["O", 0.5146, 0.19, 0.0434], ["Zr", 0.5719, 0.912, 0.8309], ["Si", 0.5935, 0.2978, 0.0609], ["O", 0.2635, 0.6671, 0.2681], ["O", 0.4481, 0.748, 0.6138], ["O", 0.274, 0.1828, 0.1783], ["O", 0.5346, 0.2194, 0.6181], ["O", 0.2566, 0.2518, 0.9549], ["O", 0.2934, 0.8848, 0.2171], ["O", 0.8261, 0.7631, 0.3299], ["O", 0.5806, 0.571, 0.5077], ["Zr", 0.7799, 0.5988, 0.0333], ["Si", 0.0023, 0.0269, 0.7009], ["Zr", 0.2374, 0.0389, 0.5363], ["O", 0.0605, 0.3217, 0.3135], ["Zr", 0.3317, 0.0491, 0.2542], ["O", 0.9194, 0.6923, 0.1281], ["Si", 0.4223, 0.8415, 0.5282], ["Si", 0.928, 0.8129, 0.0702], ["Si", 0.9423, 0.8089, 0.8201], ["O", 0.2222, 0.4635, 0.3299], ["O", 0.2537, 0.1693, 0.6345], ["O", 0.4856, 0.0425, 0.1953], ["O", 0.418, 0.5257, 0.2583], ["Si", 0.4945, 0.0584, 0.0584], ["O", 0.0782, 0.8179, 0.2895], ["O", 0.0424, 0.1362, 0.7829], ["O", 0.0577, 0.3556, 0.8984], ["Si", 0.588, 0.6462, 0.83], ["O", 0.0657, 0.0088, 0.1836], ["O", 0.1837, 0.0096, 0.3663], ["O", 0.4123, 0.1668, 0.8054], ["Zr", 0.4557, 0.5814, 0.6083], ["O", 0.8734, 0.8963, 0.1554], ["Si", 0.2095, 0.2449, 0.0805], ["O", 0.476, 0.5865, 0.7829], ["O", 0.6871, 0.1095, 0.4798], ["Si", 0.5371, 0.4924, 0.2119], ["O", 0.6643, 0.6622, 0.7153], ["O", 0.0581, 0.7486, 0.8447], ["O", 0.705, 0.2726, 0.1337], ["Zr", 0.0888, 0.6887, 0.1926], ["Si", 0.3184, 0.5581, 0.3404], ["Si", 0.0696, 0.9515, 0.3098], ["Si", 0.6956, 0.2913, 0.8334], ["O", 0.9723, 0.9334, 0.7948], ["O", 0.1363, 0.6416, 0.0252], ["O", 0.2498, 0.8242, 0.9516], ["Zr", 0.8416, 0.0567, 0.4614], ["O", 0.8939, 0.0431, 0.6235], ["Si", 0.3146, 0.9381, 0.9113], ["Si", 0.8109, 0.357, 0.1552], ["O", 0.5337, 0.9058, 0.4836], ["O", 0.3671, 0.0127, 0.0194], ["O", 0.8512, 0.3472, 0.2861], ["O", 0.6638, 0.583, 0.9207], ["O", 0.4729, 0.4165, 0.6222], ["O", 0.6816, 0.8048, 0.1705], ["O", 0.4617, 0.7612, 0.2145], ["O", 0.6612, 0.3779, 0.5099], ["Si", 0.7428, 0.7005, 0.4177], ["Si", 0.5864, 0.725, 0.2257], ["O", 0.2257, 0.0136, 0.8515], ["O", 0.7687, 0.571, 0.4228], ["O", 0.701, 0.8763, 0.7279], ["O", 0.9173, 0.3421, 0.0699], ["O", 0.9172, 0.0855, 0.0121], ["Zr", 0.539, 0.0627, 0.505], ["O", 0.9693, 0.9764, 0.3889], ["Si", 0.1269, 0.4153, 0.2469], ["Zr", 0.248, 0.1644, 0.8042], ["O", 0.5351, 0.0281, 0.6837], ["O", 0.5948, 0.6059, 0.1594], ["O", 0.9149, 0.2048, 0.4407], ["O", 0.1028, 0.9924, 0.6209], ["O", 0.6105, 0.4522, 0.3155], ["O", 0.6654, 0.3649, 0.7269], ["O", 0.9301, 0.1617, 0.2252], ["Zr", 0.0271, 0.464, 0.0092], ["O", 0.7528, 0.7629, 0.5389], ["O", 0.4088, 0.9045, 0.8275], ["Si", 0.9391, 0.2587, 0.322], ["O", 0.0637, 0.8246, 0.0583], ["Si", 0.5815, 0.3504, 0.6177], ["O", 0.9048, 0.5426, 0.9507], ["O", 0.5806, 0.996, 0.9802], ["O", 0.358, 0.7979, 0.4115], ["O", 0.7724, 0.4791, 0.1359], ["O", 0.174, 0.3699, 0.1246], ["Si", 0.1344, 0.7582, 0.958], ["Si", 0.5223, 0.1486, 0.7375], ["Zr", 0.9601, 0.2158, 0.9115], ["Si", 0.658, 0.4903, 0.4404], ["O", 0.5246, 0.3948, 0.1188], ["Si", 0.3469, 0.7852, 0.2768], ["O", 0.6417, 0.3466, 0.9439], ["O", 0.6208, 0.7139, 0.3576], ["O", 0.3881, 0.0864, 0.4132], ["O", 0.632, 0.1727, 0.8145], ["O", 0.3411, 0.9314, 0.5815], ["O", 0.5738, 0.7644, 0.8899], ["Si", 0.7821, 0.8642, 0.2542], ["O", 0.8244, 0.2697, 0.8478], ["O", 0.0853, 0.1852, 0.0634], ["Si", 0.7434, 0.7646, 0.6762], ["O", 0.7532, 0.9644, 0.3314], ["O", 0.0569, 0.5184, 0.2004]]}, "run_times": ["r²SCAN and HSE06 on the channel in our DFT code, 2 runs (3 to 12 atoms): 8 to 30 s each on 16 vCPUs (AMD EPYC, Intel Xeon).", "melt, quench and vibrations of the glass with PET-MAD, 6 runs (111 atoms): 1,100 to 2,789 s each on 4 vCPUs (AMD EPYC, Intel Xeon).", "r²SCAN relaxation of the glass in our DFT code, 6 runs (111 atoms): 137 to 367 s each on 16 vCPUs (AMD EPYC, Intel Xeon).", "levels of the glass in our DFT code, once with HSE06 and twice with dielectric-dependent PBE0, 6 runs (111 atoms): 236 to 490 s each on 16 vCPUs (AMD EPYC, Intel Xeon).", "melt and quench of the film with PET-MAD, 16 runs (132 atoms): 725 to 1,643 s each on 4 vCPUs (AMD EPYC, Intel Xeon).", "relaxation of the sheet on the film with PET-MAD and D3, 16 runs (168 atoms): 582 to 965 s each on 4 vCPUs (AMD EPYC).", "r²SCAN+rVV10 relaxation of the stack in our DFT code, 16 runs (168 atoms): 53 to 144 s each on 16 vCPUs (AMD EPYC, Intel Xeon)."]}